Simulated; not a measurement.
{"fragment": "NH2NH", "formula": "H3N2", "covered_by": "C6H6*, 2 in the cell, or 1.2 a nm²", "abbreviations": {"C6H6": "benzene, C6H6"}, "face": "Mo(321)", "about": "Part of a network of reactions for the thermal atomic layer deposition of Mo on itself. The slab was cut from the crystal at rev-vdW-DF2's lattice (a = 3.149 Å), and is 8.2 Å thick, with its lowest 45% of atoms held. It has narrow (110) terraces, between close-packed steps. In rev-vdW-DF2's tests of this slab with Cl, CO and an adatom, a finer k-mesh than the energies' moved an energy of adsorption by up to 0.02 eV (0.9%), a wider cell (where the site was the same) by 0.010 eV (0.5%), and more held layers by 0.007 eV (0.4%), where the percentages are of those energies' mean size.", "method": "Plane-wave PAW DFT in our DFT code. rev-vdW-DF2 made the structures and vibrations, from starts that learned potentials proposed, and r²SCAN+rVV10, optB88-vdW and RPBE are single points on those structures. optB88-vdW is close kin to rev-vdW-DF2, so their agreement shows little. RPBE has no dispersion, so it binds large fragments too weakly, to the slab and to each other. A star marks what is adsorbed. Energies are electronic, with no zero-point energy unless they say so. PET-MAD ran with D3 dispersion. The slab is Mo99, with its lowest 45 atoms held, in a cell of 1.67 nm² by 25 Å, with a dipole correction. Its k-mesh is 2×2 shifted for structures and 2×2 shifted for energies, which are extrapolated from a Gaussian smearing of 0.2 eV. Each energy had a search for lower electronic states. rev-vdW-DF2's also tested for a magnet, and the other methods have spin only where it found one. In a bond or a structure the slab's atoms are marked (s) and the layer's (l), and z is from the slab's highest atom under the layer alone. Atoms count as bonded within 1.22 times the sum of their covalent radii plus 0.1 Å, and hollows of different stacking aren't told apart. Wavenumbers are with the slab held still, so by the reduced mass the stretch of a bond to one of its atoms is too low, by up to about half where that atom is much the lighter. The layer is held still too, so the stretch of a heavy atom's bond to one of its light atoms can be several times too low. The layer's copies are spectators, and whatever the equation names is added to them. Every structure has that same count, which stay whole on the slab but are arranged anew, and its energy is taken against the layer alone, as its own search arranged it, which needn't be the lowest way. What is added can squeeze the spectators into the rest of a small cell, which can cost more than on a wide face at this coverage. Only a metal atom that is added, bare or in a complex, may bond to spectators, and not if one of its ligands is their like. Any other bond to one counts as another species, and so as another step. Whether such a layer would form, or last at a process's temperature, isn't tested here.", "the_layer_alone_in_rev-vdW-DF2": {"copies_by_their_bonds": {"C to 1 Mo (×2); C to 2 Mo (×4)": 2}}, "known_errors": ["Against 9 binding energies of H, O and small molecules on Ru, Rh and Ir, derived from measurements, the mean absolute error was 0.33 eV (29% of the mean size) in rev-vdW-DF2, 0.49 (43%) in r²SCAN+rVV10, 0.33 (29%) in optB88-vdW and 0.29 (25%) in RPBE. In rev-vdW-DF2, all of them were too strong. RPBE's error is mostly that of NH₃ and two alkanes, which it binds too weakly or not at all. In rev-vdW-DF2, 7 differences between them of over 0.2 eV (0.61 on average) were 25% off, and 100% had the right sign. So rev-vdW-DF2 missed our pass mark (0.2 eV and 25%, with differences under 50% off and 85% right in sign). Trends between faces are barely tested. No measured case had a halogen, a precursor or a large ligand, or was on Mo or a compound.", "That check is of clean faces. Among spectators only two values were checked, water's binding among O on Ru and CO's barrier to burning among O on Rh (with 0.44 of a layer, against the measured 0.5), and the mean absolute error was 0.18 eV (20% of the mean size) in rev-vdW-DF2, 0.33 (37%) in r²SCAN+rVV10, 0.18 (21%) in optB88-vdW and 0.27 (30%) in RPBE. These are too few for a pass.", "A lower arrangement may exist. A fragment that is no step's reactant has seldom had such a start.", "Of 161 random states and tops on covered faces, a search twice as long from another seed found one lower by over 0.1 eV for 29 (18%), by 1.12 eV at most, and only a higher one for 25. It found one for 1 of the 2 that had none.", "In 14 random cases with no spin in the narrower cells, VASP's r²SCAN+rVV10 gave the saddles' heights over their two ends within 0.008 eV of this program's on average (1.0% of their mean size), and 0.04 eV at worst."], "search": "The learned potential PET-MAD relaxed 65 starts, and then 32 changes to the lowest. Some were set aside, as it bonded to a spectator (3 starts). Another learned potential relaxed the lowest again. DFT relaxed 4 of the proposed structures.", "reaction": "2 NH3(g) → NH2NH* + 1.5 H2(g)", "its_energy_eV": {"covered": {"rev-vdW-DF2": -0.22, "r²SCAN+rVV10": -0.21, "optB88-vdW": -0.24, "RPBE": 0.62, "range": "0.86 eV, 267% of their mean size (0.03 eV without RPBE)", "signs": "differ, but only by RPBE's"}, "clean": {"rev-vdW-DF2": -0.35, "r²SCAN+rVV10": -0.35, "optB88-vdW": -0.36, "RPBE": 0.53}}, "rise_from_the_clean_face_eV": {"rev-vdW-DF2": 0.13, "r²SCAN+rVV10": 0.14, "optB88-vdW": 0.13, "RPBE": 0.09, "range": "0.05 eV, 41% of their mean size (0.01 eV without RPBE)", "signs": "agree"}, "in_rev-vdW-DF2": {"bonded": "N to 2 Mo; N to 1 Mo", "bonded_on_the_clean_face": "N to 2 Mo; N to 1 Mo", "bonds_to_the_slab_Å": {"N1–Mo(s)": [2.15, 2.16], "N3–Mo(s)": [2.24]}, "own_bonds_Å": {"N1–H2": 1.02, "N1–N3": 1.44, "N3–H4": 1.02, "N3–H5": 1.03}, "bader_charge_e": -0.45, "bader_charges_e": {"N1": -0.84, "H2": 0.37, "N3": -0.74, "H4": 0.37, "H5": 0.39}, "work_function_eV": {"the_layer_alone": 3.82, "with_it": 3.42}, "wavenumbers_cm-1": "90 181 288 328 435 471 560 834 982 1109 1326 1541 3266 3384 3406", "to_the_nearest_spectators_Å": ["H5–H(l) 2.72", "N3–H(l) 3.67"], "structure_Å": "N1 0.00 0.00 1.60; H2 0.28 -0.56 2.41; N3 -1.30 0.59 1.81; H4 -1.74 0.32 2.69; H5 -1.30 1.61 1.67; Mo(s) -1.25 -0.73 0.01; Mo(s) 1.26 0.60 -0.04; H(l) -1.76 4.26 2.06; H(l) -4.89 1.35 1.91"}, "notes": ["Some of the clean face's values are from a cell of another width."], "run_times": ["a search for a fragment's layers with the learned potential PET-MAD (207 atoms): 6,317 s on 16 vCPUs (AMD EPYC).", "anneals by molecular dynamics, and relaxations with a learned potential, and not DFT (123 atoms): 147 s on one shared H100.", "relaxations with a learned potential, and not DFT, 2 runs (123 to 128 atoms): 2 s each on one shared H100.", "rev-vdW-DF2 relaxation of a slab in our DFT code, 8 runs (123 to 128 atoms): 201 to 451 s each on 16 vCPUs (AMD EPYC, Intel Xeon).", "rev-vdW-DF2 single point on a slab in our DFT code, with a search for lower electronic states, 4 runs (123 to 128 atoms): 87 to 1,463 s each on 16 vCPUs (AMD EPYC, Intel Xeon).", "a search for a fragment's poses with the learned potential PET-MAD (104 atoms): 168 s on 16 vCPUs (AMD EPYC).", "a search for a fragment's poses among spectators with the learned potential PET-MAD (128 atoms): 479 s on 16 vCPUs (Intel Xeon).", "r²SCAN+rVV10 single point on a slab in our DFT code, with a search for lower electronic states, 2 runs (123 to 128 atoms): 324 to 491 s each on 16 vCPUs (Intel Xeon).", "optB88-vdW single point on a slab in our DFT code, with a search for lower electronic states, 2 runs (123 to 128 atoms): 77 to 144 s each on 16 vCPUs (AMD EPYC, Intel Xeon).", "RPBE single point on a slab in our DFT code, with a search for lower electronic states, 2 runs (123 to 128 atoms): 43 to 46 s each on 16 vCPUs (AMD EPYC).", "rev-vdW-DF2 force constants of an adsorbate by finite differences in our DFT code (128 atoms): 995 s on 16 vCPUs (AMD EPYC)."]}